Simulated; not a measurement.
{"formula": "AgPdF4", "space_group": "P2_1/c", "property": "magnetic ground state among collinear orders", "method": {"name": "r²SCAN", "program": "dft", "known_error": "On insulators without a U in our tests, it told rightly whether a magnet has a net moment or is an antiferromagnet in 124 of 135, missed measured ordered moments by 0.4 μB on average, and gave an order to 9 of 22 that really have none. Its competing phases and elements may have used any of our builds. Put on one zero, their energies agreed within 0.13 meV per atom in nine of ten, but about one magnetic run in fifty ended in another state."}, "notes": ["The moments are spins alone, and a site's is that within a sphere whose radius is about 0.4 of its atom's shortest bond.", "A label such as F2 counts that element's sites, in the structure's order."], "caution": "Some of these results are doubtful; see the notes after them.", "structure": {"cell": {"a": 5.603, "b": 5.317, "c": 5.481, "beta": 97.32}, "sites": [["Ag", "2a", 0, 0, 0], ["Pd", "2d", 0.5, 0, 0.5], ["F", "4e", 0.1868, 0.1507, 0.3917], ["F", "4e", 0.3689, 0.8068, 0.8085]], "relaxed_in": "r²SCAN", "starting_structure": "a calculated one from the Alexandria database"}, "values": {"magnetic_order": "antiferromagnetic", "kind_of_order_is_decided_in_this_method": true, "net_moment_μB_per_formula_unit": 0.0, "site_moments_μB": {"Pd": [0.59, -0.59], "F2": [0.05, -0.05]}, "list_of_orders": [{"order": "the ground state's order (spins opposed in all of the Pd–Pd pairs at 3.79 Å, none at 5.29 Å and all at 5.68 Å)", "energy_meV_per_magnetic_atom": -13.1}, {"order": "spins opposed in all of the Pd–Pd pairs at 3.79 Å, none at 5.29 Å and none at 5.68 Å", "energy_meV_per_magnetic_atom": -12.0}, {"order": "spins opposed in half of the Pd–Pd pairs at 3.79 Å, all at 5.29 Å and none at 5.68 Å", "energy_meV_per_magnetic_atom": -6.3}, {"order": "spins opposed in half of the Pd–Pd pairs at 3.79 Å, all at 5.29 Å and all at 5.68 Å", "energy_meV_per_magnetic_atom": -6.1}, {"order": "parallel spins", "energy_meV_per_magnetic_atom": 0}]}, "ground_state": {"method": "r²SCAN", "program": "dft", "energy_above_hull_meV_per_atom": 11}, "notes_on_the_results": {"notes": ["By their coarse meshes of k-points, the list's energies can be several meV off.", "The crystal's relaxation moved far from the starting structure.", "Started from a learned potential's guess instead, DFT relaxes the crystal into another form, with space group P2_1/c and 13.39 Å³ per atom, which is 6 meV per atom lower, and which the energy above the hull doesn't count. That form is antiferromagnetic, with moments of up to 0.60 μB within atomic spheres.", "Spins are opposed in all of the Pd–Pd pairs at 3.82 Å and in none at 5.32 Å. The spins form alternating (1 0 −2) layers, 2.6 Å apart.", "This is the lowest state found from 18 collinear starts. The list's distances and energies, per Pd, are from rougher runs with fewer k-points, on the structure relaxed from parallel spins. With the two compared states relaxed and with the full k-points, this state lies 17.9 meV per Pd below parallel spins. The list leaves out further states, from −3.6 up.", "Without a U, the gap in r²SCAN of a compound with moments on an open d shell can be several times too narrow."]}}